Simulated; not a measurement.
{"formula": "LiTl2AsF6", "space_group": "Fm-3m", "property": "band gap", "method": {"name": "HSE06, without phonons or spin–orbit coupling, but for the values that name the coupling", "program": "dft", "known_error": "In our tests on ten halides of Tl or Pb, HSE06 without spin–orbit coupling missed the measured gap by 0.3 eV on average, either way."}, "notes": ["The change that spin–orbit coupling makes to the gap is from HSE06 made self-consistent with it.", "In our tests on five halides of Tl or Pb, HSE06's gap with the coupling was 0.4 to 1.0 eV narrower than the measured one."], "values": {"band_gap_eV": 5.29, "gap_type": "indirect, but nearly direct", "valence_top_at": "X", "conduction_bottom_at": "W", "least_direct_gap_eV": 5.31, "least_direct_gap_at": "W", "band_gap_with_spin_orbit_eV": 5.1, "least_direct_gap_with_spin_orbit_eV": 5.12}, "structure": {"cell": {"a": 8.381}, "sites": [["Li", "4a", 0, 0, 0], ["Tl", "8c", 0.25, 0.25, 0.25], ["As", "4b", 0.5, 0.5, 0.5], ["F", "24e", 0.2528, 0, 0]], "relaxed_in": "r²SCAN", "starting_structure": "a calculated one from the Alexandria database"}, "ground_state": {"method": "r²SCAN", "program": "dft", "energy_above_hull_meV_per_atom": 89, "band_gap_eV": 4.41, "band_gap_with_spin_orbit_eV": 4.21, "magnetic_order": "none"}, "run_times": {"this_property": ["HSE06 single point (10 atoms, 4×4×4 k-mesh): 11 s on 16 vCPUs (Intel Xeon).", "HSE06 single point with band energies (10 atoms, 3×3×3 k-mesh, bands at 2 k-points): 5 s on 16 vCPUs (AMD EPYC).", "HSE06+SOC single point with band energies (10 atoms, 3×3×3 k-mesh, bands at 2 k-points): 51 s on 16 vCPUs (Intel Xeon).", "Together these used 18 vCPU-minutes."]}}